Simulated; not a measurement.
{"formula": "AgSbS2", "space_group": "C2/c", "property": "point defect", "of": {"defect": "Sr on Ag's site", "site": ["Ag", "4e", 0, 0.4918, 0.25]}, "method": {"name": "r²SCAN supercell at one k-point, searched from several starting structures in PBEsol, corrected for its size, and set against HSE06's band edges", "program": "VASP 6.6.1, with our DFT code for the band edges and the permittivity, and pydefect 0.10.1 for the correction", "known_error": "Twenty donors' levels were 0.15 eV from measured ones on average, but the seven deeper than 0.1 eV were 0.4 off and the worst 1.4; formation energies were 0.5 eV off for Schottky and Frenkel pairs, nearly all in halides, and a like calculation of neutral oxygen vacancies was 0.8 eV off."}, "notes": ["Charges from +1 to −1 were calculated, in a supercell of 80 atoms whose images lie 12.8 Å apart. There, at one mean-value k-point, away from Γ, VASP relaxed nine defect structures with PBEsol, and then, with r²SCAN, the best at each charge that the defect held. A relaxation stops, often at its first step in the second functional, once it is predicted to gain under 4 meV more in the first or 8 meV in the second, and that gain is counted. One that runs out of steps may have up to 50 meV left. The size correction (after Kumagai and Oba) uses a static permittivity of 11 to 21 by axis. Of two sites it is on the one that is lowest at a charge of +1, by 0.23 eV in PBEsol. Its other charges were started only there, and on another site its levels may differ.", "The band edges are HSE06's, by our DFT code, 2.1 eV apart. Aligned by the mean electrostatic potential, HSE06's valence-band top lies 0.39 eV below r²SCAN's, and its conduction-band bottom 0.14 eV above r²SCAN's, whose gap is 1.59 eV with the supercell's settings. These values leave out spin–orbit coupling, which narrows the ground state's gap by 0.03 eV. Unless it is said below, a deep level stays put while those edges move, so its depth changes by that edge's shift.", "Only the nearest neighbours are listed, so longer bonds may be left out.", "The remaining notes are on the crystal's structure and ground state.", "r²SCAN puts Cu's and Ag's filled d levels too high, so such a compound's gap is typically 0.6 to 1.1 eV too narrow, and can close."], "caution": "Some of these results are doubtful; see the notes after them.", "values": {"stable_charges": null, "transition_levels": null, "formation_energy_with_fermi_level_at_valence_band_top_eV": null, "formation_energy_with_fermi_level_in_mid_gap_eV": null}, "structure": {"cell": {"a": 12.796, "b": 4.627, "c": 13.274, "beta": 98.65}, "sites": [["Ag", "4a", 0, 0, 0], ["Ag", "4e", 0, 0.4918, 0.25], ["Sb", "8f", 0.2451, 0.0244, 0.8722], ["S", "8f", 0.1087, 0.3075, 0.4142], ["S", "8f", 0.1439, 0.1522, 0.699]], "relaxed_in": "r²SCAN", "starting_structure": "a measured one from the Crystallography Open Database"}, "ground_state": {"method": "r²SCAN", "program": "our DFT code", "energy_above_hull_meV_per_atom": 0, "magnetic_order": "none"}, "notes_on_the_results": {"notes": ["The defect's levels aren't settled, since at a charge of −1 the whole cell rearranged. Started from the same rearrangement, the perfect supercell gains nothing that matters in PBEsol, so the rearrangement is the defect's own, and reaches too far for this cell.", "The study goes on without counting those runs of the defect, so none of the numbers below is settled. That leaves no calculated state at a charge of −1, though one there may be stable. It may lie far lower, so any formation energy below may be far too high, and any charge beyond those that were calculated is a guess. As the Fermi level rises through the gap, the defect's charge goes from +1 to 0. (+1/0) is shallow: no deeper state of its electron was found, and a hydrogen-like model with a calculated band mass of 0.61 free-electron masses binds it by roughly 0.041 eV.", "At a charge of +1, it has 6 S at 2.83 to 3.10 Å, where Ag had 4 S at 2.55 to 2.63 Å, and lies 0.6 Å off the site.", "Formation energy, not settled: 0.86 eV with the Fermi level in mid-gap (−0.20 eV at the valence-band top and 1.88 eV at the conduction-band bottom), under the conditions of growth that favour the defect most, with chemical potentials, counted from the elements at 0 K, of −4.56 eV for Sr and 0.00 eV for Ag, in equilibrium with elemental Ag, elemental Sb and solid Sr₂Sb₂S₅ (structure by analogy). Where the energy is below zero, the defect would form until it had moved the Fermi level.", "At a charge of −1 at least one starting structure didn't settle, or rearranged the whole cell, and is left out.", "These further numbers aren't settled. A state at a charge of −1 isn't counted, since the whole cell rearranged. If it is counted, then by r²SCAN's own states, at +1 and −1, (+1/−1) lies 0.56 eV below the conduction-band bottom.", "The remaining notes are on the crystal's structure and ground state.", "Learned potentials relaxed some other structures of this formula and put them higher, and DFT didn't calculate them, so one may still be lower."]}, "run_times": {"this_property": ["Our DFT code, r²SCAN single point (16 atoms, 30 k-points): 12 s on 4 vCPUs (AMD EPYC).", "Our DFT code, HSE06 single point with band energies (16 atoms, 30 k-points, bands at 4 k-points): 2.3 min on 16 vCPUs (AMD EPYC).", "Our DFT code, r²SCAN single point with band energies (16 atoms, 60 k-points, bands at 4 k-points): 20 s on 4 vCPUs (AMD EPYC).", "Our DFT code, r²SCAN DFPT Γ-point phonons, permittivity and Born charges with their ground state (16 atoms, 40 k-points, further k-points of its own for the field's response): 3.3 min on 16 vCPUs (AMD EPYC).", "pydefect, finite-size charge corrections, 9 runs: 2 to 3 s each on 4 vCPUs, summing to 19 s.", "Its runs, timed or not, include those on the perfect crystal, and any on an element, but not those behind its hull of competing phases."]}}